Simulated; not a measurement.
{"formula": "SrSO4", "space_group": "Pnma", "property": "the electronic and static permittivities, Born charges and optical vibrations at Γ", "method": {"name": "the dielectric response, starting from the crystal as relaxed in HSE06", "program": "our DFT code", "run_in": "HSE06", "as_run": ["Our DFT code calculated the response to a field and the vibrations at Γ by perturbation theory in HSE06, for the relaxed crystal. The force constants come from a coarser k-mesh than usual, and are corrected by the change that r²SCAN shows between the two."], "by_quantity": ["birefringence: HSE06, of the electrons alone, at long wavelengths; in size", "refractive index: HSE06, of the electrons alone, at long wavelengths"], "in_general": "Perturbation theory gives the electronic permittivity and, except in most magnets, the Born charges. Where it can't take the ground state's functional, another stands in. Harmonic vibrations give the ions' part. Against measurements, r²SCAN's electronic permittivity was typically 5% off (HSE06's 2%), at worst 31% high or 66% low, and the top frequency 3%. Across 120 crystals, r²SCAN's static permittivity was typically 4% off below 20, and 21% above. Our DFT code gives the electrons' response and force constants. A repeat uses VASP. Our own scripts take slopes where runs give only forces or Berry phases, impose symmetry and sum rules, find the modes, and apply Gonze and Lee's formulas."}, "notes": ["Our DFT code calculated the response to a field and the vibrations at Γ by perturbation theory in HSE06, for the relaxed crystal. The force constants come from a coarser k-mesh than usual, and are corrected by the change that r²SCAN shows between the two."], "caution": "Some of these results are doubtful; see the notes after them.", "structure": {"cell": {"a": 8.376, "b": 5.415, "c": 6.905}, "sites": [["Sr", "4c", 0.1845, 0.25, 0.1572], ["S", "4c", 0.061, 0.25, 0.6829], ["O", "4c", 0.1913, 0.25, 0.5403], ["O", "4c", 0.4042, 0.25, 0.9087], ["O", "8d", 0.0767, 0.0281, 0.808]], "relaxed_in": "HSE06", "starting_structure": "a measured one from the Crystallography Open Database"}, "values": {"electronic_permittivity": 2.58, "static_permittivity": null, "refractive_index": 1.607, "birefringence": 0.009, "lowest_optical_vibration_at_Γ_in_cm⁻¹": -34, "highest_vibration_at_Γ_without_the_longitudinal_shift_in_cm⁻¹": 1271, "highest_vibration_at_Γ_with_the_longitudinal_shift_in_cm⁻¹": 1290}, "notes_on_the_results": {"notes": ["Electronic permittivity ε∞, with the ions held: 2.60 along a, 2.57 along b and 2.58 along c, with a mean of 2.58. Well below the gap and above the vibrations, the mean gives a refractive index of 1.607, and the birefringence is 0.009.", "Born charges in e, as means over directions: Sr +2.62 (principal values +2.42, +2.53 and +2.92), S +3.50, O1 −1.50 (principal values −2.21, −1.17 and −1.11), O2 −1.50 (principal values −2.44, −1.05 and −1.00), O3 −1.57 (principal values −2.27, −1.25 and −1.18).", "The static permittivity is too unsure to count as a result. A vibration at Γ is imaginary, at 34i cm⁻¹, so in HSE06 the crystal would distort, unless zero-point motion or heat holds it. The ions' response holds only at a minimum. Moving the atoms along the vibration at 34i cm⁻¹ would lower the space group to P2_1/c. As calculated, the static permittivity would be 8.43 along a, 62.4 along b and 9.63 along c, with a mean of 26.8.", "Optical vibrations at Γ, without the longitudinal shift, run from 34i to 1271 cm⁻¹, and number 69. The lowest one's kinetic energy is 59% Sr and 41% O, and the highest one's 55% O and 45% S. With the field that a long polar wave brings, the highest frequency in any direction is 1290 cm⁻¹.", "By site, the lowest vibration's kinetic energy is 59% Sr, 18% O2 and 16% O3."], "on_the_method": {"caveats": ["The static permittivity is too unsure to count as a result. A vibration at Γ is imaginary, at 34i cm⁻¹, so in HSE06 the crystal would distort, unless zero-point motion or heat holds it."]}}, "run_times": {"this_calculation": ["Our DFT code, HSE06 DFPT Γ-point phonons with their ground state (24 atoms, 12 k-points): 17 min on 16 vCPUs (AMD EPYC).", "Our DFT code, r²SCAN DFPT Γ-point phonons with their ground state, 2 runs (24 atoms): 2.8 min (12 k-points) and 6.1 min (36 k-points) on 16 vCPUs (AMD EPYC).", "Our DFT code, HSE06 single point (24 atoms, 12 k-points): 67 s on 16 vCPUs (AMD EPYC).", "Our DFT code, HSE06 DFPT permittivity and Born charges with their ground state (24 atoms, 12 k-points): 7.4 min on 16 vCPUs (AMD EPYC).", "Together these used 9.1 vCPU-hours."]}}